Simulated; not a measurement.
{"formula": "Sr2MgGa", "space_group": "Fm-3m", "property": "optical response and colour of a metal", "method": {"name": "r²SCAN", "program": "dft", "known_error": "In our tests on 21 metals, its reflectance near 633 nm missed the measured one by 4 percentage points in the median, but by 19 to 28 in copper, TiN and AuAl₂, and in an earlier test by 38 in VN."}, "notes": ["The spectrum is that of independent particles, without local fields or spin–orbit coupling. The free electrons' damping isn't calculated, but taken as 0.1 eV. The transitions between bands are smeared by 0.1 eV, and their lifetimes, which would smooth peaks and dips, are left out.", "A reflectance is a flat surface's at normal incidence, and the colour is that of its mirror reflection in daylight. They and ε are means over polarisations. The film is free-standing and has that mean ε, and the sunlight is AM1.5G. The sphere is far smaller than the wavelength, and a value for a range is a mean over photon energy.", "The lowest plasmon is taken as the first energy at which ε₁ rises through zero with an ε₂ under 2, or under 5 if that zero is sharp. The strongest peak of energy loss can lie far higher. Over 8 eV ε₁ often grazes zero, so the plasmon can be many eV wide, and another zero could have counted. Its energy hasn't been tested against measurement."], "caution": "The crystal's structure or ground state is in some doubt; see the notes after the results.", "structure": {"cell": {"a": 8.019}, "sites": [["Sr", "8c", 0.25, 0.25, 0.25], ["Mg", "4a", 0, 0, 0], ["Ga", "4b", 0.5, 0.5, 0.5]], "relaxed_in": "r²SCAN", "starting_structure": "a calculated one from the Alexandria database"}, "values": {"unscreened_plasma_energy_of_free_electrons_eV": 4.13, "lowest_plasmon_eV": 10.21, "interband_onset_eV": null, "reflectance_percent": {"450 nm": 66, "550 nm": 65, "633 nm": 61, "650 nm": 61}, "permittivity_at_633_nm": {"ε1": -7.2, "ε2": 17}, "interband_ε2": {"0.5 eV": 43, "0.75 eV": 32, "1 eV": 20, "1.25 eV": 17, "1.5 eV": 20, "2 eV": 17, "3 eV": 4.6, "5 eV": 2.7}, "plasmonic_quality_−ε1/ε2_at_633_nm": 0.42, "colour_CIELAB": {"L*": 85, "a*": -6, "b*": -1, "C*": 6}, "sunlight_absorbed_by_an_opaque_piece_percent": 37, "daylight_through_a_10_nm_film_percent": 28, "absorption_of_a_small_sphere_in_water_um2_per_um3": {"400 to 700 nm": 28, "700 to 1350 nm": 7.0}, "mean_interband_ε2_from_800_to_2500_nm": 24}, "ground_state": {"method": "r²SCAN", "program": "dft", "energy_above_hull_meV_per_atom": 92, "magnetic_order": "none"}, "notes_on_the_results": {"notes": ["With the transitions between bands, the lowest plasmon lies at 10.21 eV, where the mean ε₁ rises through zero and ε₂, with the free electrons' part, is 0.27.", "Up to 8 eV, the mean ε₂ of the transitions between bands has a local peak of 5.2 at 4.3 eV. It is already over 1 at 0.3 eV, the lowest energy that is looked at, so no onset is given. A clear window, in which it stays under 1 just above the plasmon, is looked for only where the plasmon lies under 5 eV.", "Between 0.5 and 5 eV, a small sphere of it in water absorbs with its most prominent peak at 3.44 eV, where its cross-section for each volume is 104 μm² per μm³ and ε is −2.9 + 3.4i. By 5 eV that cross-section has risen further, to 186. The sphere's plasmon needs ε₁ near −3.5 and a small ε₂.", "The remaining notes are on the crystal's structure and ground state.", "Another structure of this formula, one from Alexandria in space group P4/mmm, lies 21 meV per atom below the crystal."]}, "run_times": {"this_property": ["r²SCAN single point with independent-particle optics (4 atoms, 8×8×8 k-mesh, 68 bands, k·p interpolation between the k-points): 14 s on 4 vCPUs (AMD EPYC)."]}}